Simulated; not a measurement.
{"fragment": "C2H4", "formula": "C2H4", "face": "RuAl(110)", "about": "Part of a network of reactions for the thermal atomic layer deposition of RuAl on itself. The slab was cut from the crystal at rev-vdW-DF2's lattice (a = 2.993 Å), and is 6.3 Å thick, with its lowest 50% of atoms held and Al and Ru outermost. In rev-vdW-DF2 its surface energy is 42% above that of the lowest face that was tried, (100), at chemical potentials midway between those of the film's equilibria with its two neighbouring solids. In rev-vdW-DF2's tests of this slab with Cl, CO and an adatom, a finer k-mesh than the energies' moved an energy of adsorption by up to 0.007 eV (0.4%), a wider cell (where the site was the same) by 0.01 eV (0.6%), and more held layers by 0.05 eV (2.7%), where the percentages are of those energies' mean size. The clean slab has no moment in rev-vdW-DF2, but r²SCAN+rVV10 has a magnetic state that is 1 meV an atom lower, which isn't used.", "method": "Plane-wave PAW DFT. rev-vdW-DF2 made the structures and vibrations, from starts that learned potentials proposed, and r²SCAN+rVV10, optB88-vdW and RPBE are single points on those structures. optB88-vdW is close kin to rev-vdW-DF2, so their agreement shows little, and RPBE has no dispersion, so it binds large fragments too weakly. A star marks what is adsorbed. Each fragment is alone in its cell on a clean face, where a film that grows is crowded and rough. Energies are electronic, with no zero-point energy unless they say so. The slab is Al32Ru32, with its lowest 32 atoms held, in a cell of 1.01 nm² by 22.5 Å, with a dipole correction. Its k-mesh is 2×2 shifted for structures and 3×3 for energies, which are extrapolated from a Gaussian smearing of 0.2 eV. Each energy had a search for lower electronic states. rev-vdW-DF2's also tested for a magnet, and the other methods have spin only where it found one. Free molecules and solids were relaxed in rev-vdW-DF2 too, in cells and meshes of their own, and each method has one cutoff for them and the slab. Atoms count as bonded within 1.22 times the sum of their covalent radii plus 0.1 Å, and hollows of different stacking aren't told apart. Wavenumbers are with the slab held still, so by the reduced mass the stretch of a bond to one of its atoms is too low, by up to about half where that atom is much the lighter.", "search": "The learned potential PET-MAD relaxed 40 starts, which were made by docking it at random sites. It then tried 16 changes to the lowest. Another learned potential relaxed 96 more starts. DFT relaxed 3 of the proposed structures.", "known_errors": ["Against 9 binding energies of H, O and small molecules on Ru, Rh and Ir, derived from measurements, the mean absolute error was 0.33 eV (29% of the mean size) in rev-vdW-DF2, 0.49 (43%) in r²SCAN+rVV10, 0.33 (29%) in optB88-vdW and 0.29 (25%) in RPBE. In rev-vdW-DF2, all of them were too strong. RPBE's error is mostly that of NH₃ and two alkanes, which it binds too weakly or not at all. In rev-vdW-DF2, 7 differences between them of over 0.2 eV (0.61 on average) were 25% off, and 100% had the right sign. So rev-vdW-DF2 missed our pass mark (0.2 eV and 25%, with differences under 50% off and 85% right in sign). Trends between faces are barely tested. No measured case had a halogen, a precursor or a large ligand, or was on Mo or a compound.", "A random 75 early fragments were searched again, about three times as hard and from another seed. In rev-vdW-DF2 that found a state over 0.1 eV lower (3% of a mean formation energy) in 6 of them, by at most 0.8 eV. The larger ones among them had had about 50 to 65 starts on PET-MAD, where later ones have 112."], "adsorption_energy_eV": {"reaction": "C2H4(g) → C2H4*", "rev-vdW-DF2": -1.37, "r²SCAN+rVV10": -1.56, "optB88-vdW": -1.26, "RPBE": -0.63, "range": "0.93 eV, 77% of their mean size (0.30 eV without RPBE)", "signs": "agree"}, "formation_energy_eV": {"reaction": "2 CH4(g) → C2H4* + 2 H2(g)", "rev-vdW-DF2": 0.98, "r²SCAN+rVV10": 1.06, "optB88-vdW": 1.06, "RPBE": 1.79, "range": "0.81 eV, 66% of their mean size (0.08 eV without RPBE)", "signs": "agree"}, "desorption": {"about": "Whole, by detailed balance with an ideal gas, assuming that every collision sticks with no barrier, on 15 sites a nm². It may react sooner. The adsorbate's atoms vibrate harmonically on a rigid slab, with imaginary modes and those under 50 cm⁻¹ raised to that, which understates the entropy of what is loosely bound.", "°C": [200, 300, 400], "rev-vdW-DF2_zero_point_change_on_adsorbing_eV": 0.02, "free_energy_of_adsorption_at_10_Pa_eV": {"rev-vdW-DF2": [-0.18, 0.07, 0.31], "r²SCAN+rVV10": [-0.36, -0.11, 0.13], "optB88-vdW": [-0.06, 0.18, 0.43], "RPBE": [0.56, 0.81, 1.05]}, "log10_rate_constant_per_s": {"rev-vdW-DF2": [2.3, 4.8, 6.5], "r²SCAN+rVV10": [0.3, 3.1, 5.1], "optB88-vdW": [3.5, 5.8, 7.3], "RPBE": [10.2, 11.3, 12.0], "range": [9.9, 8.2, 6.9], "range_without_RPBE": [3.2, 2.7, 2.2]}}, "in_rev-vdW-DF2": {"bonded": "C to 1 Ru; C to 1 Al and 2 Ru; H to 1 Ru", "bonds_to_the_slab_Å": {"C1–Ru(s)": [2.16], "C4–Ru(s)": [2.25, 2.42], "C4–Al(s)": [2.47], "H6–Ru(s)": [2.0]}, "own_bonds_Å": {"C1–H2": 1.09, "C1–H3": 1.09, "C1–C4": 1.45, "C4–H5": 1.1, "C4–H6": 1.15}, "bader_charge_e": -0.41, "bader_charges_e": {"C1": -0.13, "H2": 0.03, "H3": 0.02, "C4": -0.35, "H5": 0.01, "H6": 0.0}, "work_function_eV": {"clean": 4.91, "with_it": 4.58}, "d_band_centre_of_the_bonded_atoms_when_clean_eV": -0.83, "largest_move_of_a_slab_atom_Å": 0.17, "wavenumbers_cm-1": "88 128 215 330 437 660 753 898 909 1076 1100 1176 1326 1424 2433 2940 3016 3092", "poses_and_their_eV_above_it_on_the_structures_mesh": [["C to 1 Ru; C to 1 Al and 2 Ru; H to 1 Ru", 0.0], ["C to 1 Al and 2 Ru; H to 1 Ru; C to 1 Ru", 0.0], ["C to 1 Ru (×2)", 0.06]], "structure_Å": "C1 0.00 0.00 2.27; H2 0.86 0.35 2.84; H3 -0.95 0.43 2.60; C4 0.01 -1.38 1.83; H5 0.84 -1.99 2.22; H6 -0.98 -1.95 1.97; Ru(s) 0.32 0.08 0.13; Al(s) 1.28 -2.35 -0.05; Ru(s) -1.36 -2.28 0.04"}, "run_times": ["a search for a fragment's poses with the learned potential PET-MAD (70 atoms): 118 s on 16 vCPUs (AMD EPYC).", "relaxations with a learned potential, and not DFT (70 atoms): 9 s on one shared H100.", "rev-vdW-DF2 relaxation of a slab, 4 runs (64 to 70 atoms): 22 to 888 s each on 16 vCPUs (AMD EPYC, Intel Xeon).", "rev-vdW-DF2 single point on a slab, with a search for lower electronic states, 4 runs (64 to 70 atoms): 40 to 566 s each on 16 vCPUs (AMD EPYC, Intel Xeon).", "r²SCAN+rVV10 single point on a slab, with a search for lower electronic states, 2 runs (64 to 70 atoms): 60 to 115 s each on 16 vCPUs (AMD EPYC, Intel Xeon).", "optB88-vdW single point on a slab, with a search for lower electronic states, 2 runs (64 to 70 atoms): 37 to 61 s each on 16 vCPUs (AMD EPYC, Intel Xeon).", "RPBE single point on a slab, with a search for lower electronic states, 2 runs (64 to 70 atoms): 22 to 30 s each on 16 vCPUs (Intel Xeon).", "rev-vdW-DF2 force constants of an adsorbate by finite differences in the DFT code (70 atoms): 761 s on 16 vCPUs (Intel Xeon)."]}